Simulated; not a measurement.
{"formula": "BeI2", "space_group": "Ibam", "property": "point defect", "of": {"defect": "Se on I's site"}, "method": {"name": "r²SCAN+rVV10 supercell at one k-point, searched from several starting structures in PBEsol, corrected for its size, and set against HSE06's band edges", "program": "VASP 6.6.1, with our DFT code for the band edges and the permittivity, and pydefect 0.10.1 for the correction", "known_error": "Twenty-four acceptors' levels were 0.26 eV from measured ones on average, and mostly too deep; formation energies were 0.5 eV off for Schottky and Frenkel pairs, nearly all in halides, and a like calculation of neutral oxygen vacancies was 0.8 eV off."}, "notes": ["Charges from +1 to −1 were calculated, in a supercell of 48 atoms whose images lie 12.0 Å apart. There, at one mean-value k-point, away from Γ, VASP relaxed ten defect structures with PBEsol, and then, with r²SCAN+rVV10, the best at each charge that the defect held. A relaxation stops, often at its first step in the second functional, once it is predicted to gain under 4 meV more in the first or 8 meV in the second, and that gain is counted. One that runs out of steps may have up to 50 meV left. The size correction (after Kumagai and Oba) uses a static permittivity of 4.0 to 6.1 by axis.", "The remaining notes are on the crystal's structure and ground state.", "A real form can lie above another if it is made at high pressure or temperature. DFT can also misrank two forms, as r²SCAN puts rutile above anatase, and hcp Co above bcc.", "The gap of a halide in r²SCAN+rVV10 is typically 25 to 35% too narrow, by our tests.", "With spin–orbit coupling a gap in r²SCAN+rVV10 is usually too narrow, so it needn't be nearer the real one than the gap without."], "caution": "Some of these results are doubtful; see the notes after them.", "structure": {"cell": {"a": 5.985, "b": 11.329, "c": 6.01}, "sites": [["Be", "4a", 0, 0, 0.25], ["I", "8j", 0.224, 0.1186, 0]], "relaxed_in": "r²SCAN+rVV10", "starting_structure": "a measured one from the Crystallography Open Database"}, "values": {"host_band_gap_eV": 4.78, "stable_charges": [1, 0, -1], "transition_levels": [{"charges": "+1/0", "above_valence_band_eV": 0.48, "below_conduction_band_eV": 4.29}, {"charges": "0/-1", "above_valence_band_eV": 1.73, "below_conduction_band_eV": 3.05}], "formation_energy_with_fermi_level_at_valence_band_top_eV": {"+1": 1.59, "0": 2.08, "-1": 3.8}, "formation_energy_with_fermi_level_in_mid_gap_eV": 1.41, "growth_for_these_energies": {"chemical_potentials_from_elements_at_0_K_eV": {"Se": -1.89, "I": -0.96}, "in_equilibrium_with": ["elemental Be", "solid BeSe from the Materials Project"]}, "unpaired_electrons": {"+1": 0, "0": 1, "-1": 0}, "capture_of_a_carrier": {"charge_before": 0, "captures": "electron", "zero_phonon_line_eV": 3.05, "relaxation_energy_eV": 0.58, "mean_phonon_energy_meV": 44, "huang_rhys_factor": null, "classical_barrier_to_nonradiative_capture_eV": 2.66, "emission_peak_if_radiative_eV": 2.48, "emission_width_at_300_K_eV": 0.45}}, "ground_state": {"method": "r²SCAN+rVV10", "program": "our DFT code", "energy_above_hull_meV_per_atom": 13, "magnetic_order": "none"}, "notes_on_the_results": {"notes": ["Aligned by the mean electrostatic potential, HSE06's valence-band top lies 0.38 eV below r²SCAN+rVV10's, and its conduction-band bottom 0.19 eV above r²SCAN+rVV10's, whose gap is 4.21 eV with the supercell's settings. These values leave out spin–orbit coupling, which narrows the ground state's gap by 0.34 eV. Unless it is said below, a deep level stays put while those edges move, so its depth changes by that edge's shift.", "At a charge of −1, it has 2 Be at 2.09 Å, where I had 2 Be at 2.42 Å. At a charge of 0, with one unpaired electron and 68% of the atoms' spin on one Se, it has 2 Be at 2.19 Å, where I had 2 Be at 2.42 Å, and lies 0.4 Å off the site. At a charge of +1, it has 2 Be at 2.30 Å and 1 I at 2.60 Å, where I had 2 Be at 2.42 Å, and lies 0.8 Å off the site, and one I atom has moved 0.9 Å towards the defect's site.", "By these energies the crystal can't form from I₂ at 1000 K and 1 bar (−1.06 eV for I), so the growth that needs the least of that gas is taken, whether or not it is the best.", "At a charge of 0 the defect can capture an electron from the conduction-band bottom, which frees 3.05 eV. The atoms then move, by 10.3 amu^½ Å in mass-weighted distance, and give 0.58 eV to phonons, so the emission peaks at 2.48 eV. Of that relaxation, 0.10 eV is the correction for the cell's size, mostly for the ions' polarisation beyond it. The motion and its forces are only those within the cell. By the forces that set off that motion, the phonons' mean energy is 44 meV, and so the Huang–Rhys factor is 13. That makes the band 0.38 eV wide at half its height in the cold, and 0.45 eV at 300 K. The two states' parabolas cross 2.7 eV up, which is the classical barrier to capture without light. Any error in HSE06's gap passes into these energies. Stiff modes rule the phonons' mean energy, and far softer ones the atoms' motion, so that Huang–Rhys factor can't be trusted. In our tests in GaN, this method's emission peaks were 0.15 to 0.9 eV too low.", "With the Fermi level less than 0.98 eV below the conduction-band bottom its energy is below zero, so it would form until it had pushed the Fermi level back.", "Only the nearest neighbours are listed, so longer bonds may be left out. HSE06 often makes so wide a gap too narrow, by a few tenths of an eV or, in the widest, by over 2 eV, so levels may lie further from one edge or both than is given, and one just inside the true gap may be missed. The edges' error also passes into the formation energies of charged states, and of those with a shallow or localised carrier.", "The remaining notes are on the crystal's structure and ground state.", "The crystal lies 13 meV per atom above another structure of this formula, a measured one (COD 1526855) in space group I4_1/acd."]}, "run_times": {"this_property": ["Our DFT code, r²SCAN single point, 2 runs (6 atoms): 6 s (48 k-points) and 10 s (200 k-points) on 4 vCPUs (AMD EPYC).", "Our DFT code, r²SCAN single point with band energies, 3 runs (6 atoms, 48 k-points): from 6 s (bands at 11 k-points) to 11 s (bands at 77 k-points) on 4 vCPUs (AMD EPYC), summing to 24 s.", "Our DFT code, HSE06 single point with band energies (6 atoms, 32 k-points, bands at 4 k-points): 47 s on 16 vCPUs (Intel Xeon).", "Our DFT code, r²SCAN single point with band energies (6 atoms, 5×5×5 k-mesh, bands at 4 k-points): 6 s on 4 vCPUs (Intel Xeon).", "Our DFT code, r²SCAN DFPT Γ-point phonons, permittivity and Born charges with their ground state (6 atoms, 48 k-points, further k-points of its own for the field's response): 17 s on 16 vCPUs (Intel Xeon).", "pydefect, finite-size charge corrections, 11 runs: 1 to 2 s each on 4 vCPUs (AMD EPYC), summing to 20 s.", "Its runs, timed or not, include those on the perfect crystal, and any on an element, but not those behind its hull of competing phases."]}}